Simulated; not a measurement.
{"material": "amorphous La₁O₀.₉₁N₀.₃₉ on InGaAs₂", "family": "amorphous insulators on silicon, germanium and other cubic channels", "design": {"channel": "InGaAs2", "host": "La", "guest": null, "share": 0.4, "nitrogen": 0.3}, "what": "one periodic stack of amorphous La₁O₀.₉₁N₀.₃₉ and InGaAs₂(001), with two interfaces", "formula": "Ga24In24La55As40N25O57", "method": "A stack is periodic, with two abrupt interfaces on InGaAs₂(001), and has no native oxide, interlayer, hydrogen or fixed charge. Both of the channel's faces end in Ga and In. The insulator has just enough extra anions to take the electrons of the faces' cut bonds. The channel is an unstrained, ordered cell of eight atoms, and not a random alloy. The insulator was melted and quenched between the faces by the learned potential PET-MAD, with every mass set to 25 u, under restraints that keep the channel whole, its back bonds free of anions, the anions apart and the film unpolarised. Then r²SCAN relaxed it for up to about eight steps at one k-point, with the channel's inner planes held, and lined up the two sides by the potentials at their atoms. The insulator's edges are medians over 6 cells of the glass alone, which PET-MAD quenched and r²SCAN relaxed. They are from PBE0 with 1/ε∞ of exact exchange, in one snapshot of PET-MAD's zero-point and 300 K vibrations. The channel's edges are HSE06's at r²SCAN's lattice, with the valence edge raised as spin–orbit coupling raises r²SCAN's. The code is our DFT code, but for the channel's lattice and spin–orbit shift and the glass's ε∞, which are VASP's.", "check_against_measurements": {"summary": "This method failed its check, against internal photoemission from one group on 12 channels and photoemission from seven groups on silicon. Between channels, a change in the insulator's conduction edge over the channel's valence edge was 0.68 eV off (root mean square), where 0.5 was allowed and predicting no change gives 0.70. A change of insulator was 0.69 eV off for electrons, against 0.64, and 0.87 for holes, against 0.92. Without silica, both were about twice as far off as predicting no change. Against internal photoemission, the conduction edges of insulators other than silica lay 0.5 eV too low on silicon, on average, and 0.5 eV too high on germanium. Barriers for holes were 0.7 eV too high on average, and Al₂O₃'s and HfO₂'s on silicon 0.9 to 2.3 eV too high. Nine of the alloy channels weren't compared, SiGe among them. The channel's gap, which the barrier for electrons subtracts, is unchecked, as are the density, the permittivity and the bonds.", "properties": {}}, "caveats": ["The potential feels no long-range field, and it sets where the ions near the interface end up, and so the interface's dipole. Melting eight pairs again in r²SCAN moved their mean barriers by up to 0.7 eV, and the standard errors leave that out.", "A stack has a gap if r²SCAN gives it over 0.3 eV at its one k-point. The others are averaged in, and the mean is unsound if they are the majority.", "By our own rule, a cell is partly crystallised if its cations' strongest Bragg peak is over half a perfect crystal's. Glassy ones have 0.15 to 0.4 of it, and some lie between.", "The hybrid's gaps of these glasses can miss those of real films by about 2 eV either way. Silica's is 9.9 eV against a measured 8.9 (Afanas'ev and Stesmans, 2000)."], "this_stack": {"electron_barrier_ev": 1.323, "hole_barrier_ev": 0.955, "r2scan_gap_at_one_k_point_ev": 1.446}, "mean_of_all_stacks": {"electron_barrier_ev": 1.502, "hole_barrier_ev": 0.777, "percent_with_a_gap": 100.0}, "partly_crystallised": false, "strongest_bragg_peak_of_the_cations": 0.392, "mean_atom_of_the_channel_faces": {"bonds_to_insulator_anions": 1.875, "bonds_to_insulator_cations": 0.0, "bonds_along_the_face": 0.0, "share_with_under_four_bonds": 0.125}, "largest_force_left_ev_angstrom": 0.399, "quench_ps": 13.8, "structure_from_learned_potential": {"lattice_angstrom": [[11.782, 0.0, 0.0], [0.0, 11.782, 0.0], [0.0, 0.0, 36.001]], "sites_fractional": [["Ga", 0.0056, 0.0122, 0.4089], ["In", 0.2074, 0.2173, 0.4137], ["Ga", 0.962, 0.464, 0.4134], ["In", 0.3104, 0.8019, 0.4084], ["Ga", 0.515, 0.0184, 0.4145], ["In", 0.7514, 0.2459, 0.4101], ["Ga", 0.5343, 0.5276, 0.417], ["In", 0.7118, 0.7159, 0.4064], ["As", 0.1095, 0.3732, 0.3709], ["As", 0.3857, 0.1378, 0.3738], ["As", 0.1235, 0.8737, 0.3714], ["As", 0.3971, 0.6299, 0.3715], ["As", 0.6152, 0.3789, 0.3718], ["As", 0.8853, 0.1264, 0.3671], ["As", 0.6156, 0.8803, 0.3696], ["As", 0.8869, 0.626, 0.3724], ["Ga", 0.001, 0.2515, 0.3269], ["In", 0.255, 0.0063, 0.3292], ["Ga", 0.0048, 0.7519, 0.3282], ["In", 0.252, 0.5027, 0.3294], ["Ga", 0.4992, 0.2557, 0.3292], ["In", 0.7513, 0.9994, 0.3272], ["Ga", 0.5032, 0.7527, 0.3271], ["In", 0.7508, 0.4996, 0.3285], ["As", 0.1151, 0.125, 0.2863], ["As", 0.385, 0.375, 0.2863], ["As", 0.1151, 0.625, 0.2863], ["As", 0.385, 0.875, 0.2863], ["As", 0.6151, 0.125, 0.2863], ["As", 0.885, 0.375, 0.2863], ["As", 0.6151, 0.625, 0.2863], ["As", 0.885, 0.875, 0.2863], ["Ga", 0.0, 0.0, 0.2454], ["In", 0.25, 0.25, 0.2454], ["Ga", 0.0, 0.5, 0.2454], ["In", 0.25, 0.75, 0.2454], ["Ga", 0.5, 0.0, 0.2454], ["In", 0.75, 0.25, 0.2454], ["Ga", 0.5, 0.5, 0.2454], ["In", 0.75, 0.75, 0.2454], ["As", 0.1151, 0.375, 0.2045], ["As", 0.385, 0.125, 0.2045], ["As", 0.1151, 0.875, 0.2045], ["As", 0.385, 0.625, 0.2045], ["As", 0.6151, 0.375, 0.2045], ["As", 0.885, 0.125, 0.2045], ["As", 0.6151, 0.875, 0.2045], ["As", 0.885, 0.625, 0.2045], ["Ga", 0.0, 0.25, 0.1636], ["In", 0.25, 0.0, 0.1636], ["Ga", 0.0, 0.75, 0.1636], ["In", 0.25, 0.5, 0.1636], ["Ga", 0.5, 0.25, 0.1636], ["In", 0.75, 0.0, 0.1636], ["Ga", 0.5, 0.75, 0.1636], ["In", 0.75, 0.5, 0.1636], ["As", 0.1151, 0.125, 0.1227], ["As", 0.385, 0.375, 0.1227], ["As", 0.1151, 0.625, 0.1227], ["As", 0.385, 0.875, 0.1227], ["As", 0.6151, 0.125, 0.1227], ["As", 0.885, 0.375, 0.1227], ["As", 0.6151, 0.625, 0.1227], ["As", 0.885, 0.875, 0.1227], ["Ga", 0.0012, 0.003, 0.0812], ["In", 0.253, 0.2451, 0.0773], ["Ga", 0.0067, 0.4978, 0.0816], ["In", 0.2518, 0.7447, 0.081], ["Ga", 0.5013, 0.0014, 0.0793], ["In", 0.7439, 0.2562, 0.0819], ["Ga", 0.501, 0.4974, 0.0819], ["In", 0.7453, 0.7596, 0.0819], ["As", 0.1291, 0.3903, 0.0327], ["As", 0.393, 0.1186, 0.0329], ["As", 0.1214, 0.8753, 0.0385], ["As", 0.3965, 0.6235, 0.0391], ["As", 0.6092, 0.3765, 0.0388], ["As", 0.8916, 0.1443, 0.0417], ["As", 0.6321, 0.8946, 0.0366], ["As", 0.8882, 0.6316, 0.0451], ["Ga", 0.9625, 0.301, 0.9995], ["In", 0.2965, 0.9389, 0.9965], ["Ga", 0.0004, 0.7487, 0.0027], ["In", 0.3171, 0.4751, 0.991], ["Ga", 0.5278, 0.2625, 0.9828], ["In", 0.7435, 0.064, 0.9964], ["Ga", 0.5242, 0.7477, 0.0008], ["In", 0.7488, 0.5141, 0.0054], ["O", 0.6242, 0.1923, 0.692], ["La", 0.1549, 0.0897, 0.736], ["O", 0.8937, 0.6682, 0.4982], ["La", 0.4972, 0.5365, 0.7516], ["La", 0.161, 0.2755, 0.6322], ["O", 0.575, 0.6321, 0.802], ["O", 0.4271, 0.2467, 0.5234], ["O", 0.9568, 0.6899, 0.5789], ["N", 0.5414, 0.9546, 0.7148], ["N", 0.6468, 0.1766, 0.9607], ["La", 0.3302, 0.4009, 0.8944], ["La", 0.2508, 0.5162, 0.4516], ["O", 0.9085, 0.1679, 0.8791], ["O", 0.0504, 0.5421, 0.4492], ["La", 0.2393, 0.9094, 0.6524], ["La", 0.3517, 0.0627, 0.5701], ["La", 0.2328, 0.6904, 0.7247], ["N", 0.9625, 0.2283, 0.6172], ["La", 0.2456, 0.3108, 0.5312], ["N", 0.2029, 0.2304, 0.8947], ["O", 0.1709, 0.8859, 0.7243], ["O", 0.3741, 0.9226, 0.5241], ["O", 0.6324, 0.6468, 0.9768], ["O", 0.4379, 0.4422, 0.4466], ["La", 0.0304, 0.6511, 0.6387], ["La", 0.6634, 0.7642, 0.7632], ["La", 0.5747, 0.1776, 0.7547], ["N", 0.4154, 0.7397, 0.7424], ["O", 0.8305, 0.3727, 0.7203], ["O", 0.8551, 0.5464, 0.6452], ["La", 0.9742, 0.8012, 0.7519], ["La", 0.9133, 0.4272, 0.59], ["La", 0.7915, 0.7538, 0.5497], ["O", 0.5752, 0.8975, 0.8022], ["La", 0.7891, 0.267, 0.6654], ["La", 0.5001, 0.7758, 0.6833], ["O", 0.2162, 0.4421, 0.8389], ["La", 0.8076, 0.2856, 0.9242], ["O", 0.3068, 0.2531, 0.5924], ["O", 0.1992, 0.1161, 0.5248], ["O", 0.4172, 0.2559, 0.849], ["La", 0.3299, 0.0835, 0.8696], ["La", 0.5668, 0.7806, 0.8559], ["O", 0.6626, 0.8679, 0.5073], ["La", 0.7675, 0.0012, 0.4734], ["O", 0.8385, 0.9822, 0.9543], ["O", 0.3056, 0.7022, 0.6603], ["La", 0.9979, 0.2598, 0.4783], ["N", 0.4378, 0.9741, 0.631], ["O", 0.9399, 0.933, 0.799], ["O", 0.0096, 0.2262, 0.9558], ["N", 0.8643, 0.3647, 0.4411], ["O", 0.8398, 0.6522, 0.776], ["O", 0.2844, 0.5029, 0.7619], ["O", 0.953, 0.9123, 0.8814], ["La", 0.7435, 0.0016, 0.7052], ["O", 0.4883, 0.4951, 0.5974], ["La", 0.2457, 0.1958, 0.958], ["N", 0.1192, 0.4801, 0.6092], ["La", 0.3173, 0.7288, 0.9205], ["La", 0.6271, 0.9579, 0.6061], ["O", 0.4028, 0.1092, 0.928], ["La", 0.0692, 0.5063, 0.7713], ["N", 0.8655, 0.41, 0.973], ["La", 0.8942, 0.2484, 0.7647], ["O", 0.6286, 0.1241, 0.5716], ["O", 0.7723, 0.0461, 0.6427], ["N", 0.3635, 0.131, 0.7498], ["La", 0.2184, 0.9758, 0.4824], ["O", 0.6407, 0.3574, 0.509], ["La", 0.4362, 0.1046, 0.6812], ["N", 0.9845, 0.7137, 0.9541], ["O", 0.0271, 0.6212, 0.7131], ["N", 0.2024, 0.1115, 0.6746], ["O", 0.1901, 0.0071, 0.9528], ["O", 0.9085, 0.9155, 0.4373], ["La", 0.8233, 0.5445, 0.8442], ["O", 0.8667, 0.1391, 0.5053], ["La", 0.4012, 0.9299, 0.7696], ["O", 0.2304, 0.5291, 0.9406], ["O", 0.656, 0.7614, 0.6033], ["La", 0.0251, 0.5226, 0.944], ["La", 0.6602, 0.5689, 0.6178], ["La", 0.0514, 0.3083, 0.8554], ["La", 0.0758, 0.6022, 0.5333], ["La", 0.6028, 0.3036, 0.8351], ["N", 0.6319, 0.6179, 0.4469], ["N", 0.1243, 0.6895, 0.7909], ["O", 0.9346, 0.4133, 0.8081], ["N", 0.7263, 0.1768, 0.8005], ["O", 0.1884, 0.9989, 0.5982], ["N", 0.0976, 0.1001, 0.4405], ["La", 0.0646, 0.878, 0.5695], ["La", 0.6039, 0.5484, 0.919], ["O", 0.0495, 0.8516, 0.6402], ["N", 0.4239, 0.8351, 0.9701], ["N", 0.436, 0.6006, 0.8873], ["N", 0.6216, 0.6223, 0.7046], ["O", 0.7047, 0.4094, 0.8803], ["La", 0.8259, 0.8076, 0.9208], ["La", 0.5168, 0.2748, 0.4687], ["O", 0.7267, 0.3485, 0.608], ["O", 0.2504, 0.9759, 0.819], ["O", 0.2125, 0.7337, 0.868], ["O", 0.0833, 0.8389, 0.5058], ["La", 0.5386, 0.9824, 0.9351], ["La", 0.7768, 0.4974, 0.4922], ["La", 0.3027, 0.5837, 0.603], ["O", 0.8652, 0.9479, 0.5701], ["O", 0.9657, 0.4125, 0.5268], ["La", 0.4871, 0.8116, 0.4911], ["O", 0.2058, 0.3168, 0.4651], ["N", 0.6301, 0.1145, 0.4398], ["O", 0.685, 0.9272, 0.885], ["La", 0.8111, 0.0207, 0.8416], ["O", 0.1062, 0.2633, 0.777], ["O", 0.4309, 0.8898, 0.889], ["La", 0.2932, 0.6197, 0.8244], ["La", 0.8286, 0.1379, 0.5686], ["La", 0.313, 0.3066, 0.7887], ["O", 0.2313, 0.721, 0.4548], ["La", 0.0076, 0.0447, 0.9282], ["La", 0.1009, 0.8598, 0.8358], ["La", 0.9811, 0.0459, 0.6505], ["O", 0.1875, 0.7126, 0.5788], ["O", 0.7489, 0.5551, 0.5586], ["O", 0.2426, 0.5088, 0.5182], ["N", 0.4117, 0.9189, 0.4409], ["La", 0.8179, 0.5678, 0.7112], ["La", 0.5621, 0.3234, 0.5678], ["N", 0.4114, 0.3514, 0.9595], ["N", 0.9181, 0.1175, 0.7094], ["La", 0.0157, 0.7468, 0.4524], ["N", 0.5118, 0.3485, 0.7788], ["O", 0.9536, 0.4501, 0.8888], ["O", 0.8083, 0.8234, 0.7182], ["N", 0.7227, 0.6661, 0.8849]]}, "structure_after_r2scan": {"lattice_angstrom": [[11.782, 0.0, 0.0], [0.0, 11.782, 0.0], [0.0, 0.0, 36.001]], "sites_fractional": [["Ga", 0.0103, 0.0079, 0.4086], ["In", 0.2078, 0.2153, 0.4146], ["Ga", 0.9597, 0.4632, 0.4135], ["In", 0.3058, 0.8024, 0.4086], ["Ga", 0.5086, 0.022, 0.4125], ["In", 0.7432, 0.2516, 0.4103], ["Ga", 0.5245, 0.5288, 0.4125], ["In", 0.7103, 0.7167, 0.4053], ["As", 0.1061, 0.3693, 0.3713], ["As", 0.3817, 0.1396, 0.372], ["As", 0.1233, 0.8732, 0.3698], ["As", 0.3911, 0.6331, 0.3696], ["As", 0.6125, 0.381, 0.3695], ["As", 0.8836, 0.1275, 0.369], ["As", 0.6136, 0.8818, 0.3691], ["As", 0.8859, 0.6255, 0.3719], ["Ga", 0.9991, 0.2492, 0.3275], ["In", 0.2544, 0.006, 0.3288], ["Ga", 0.0034, 0.7511, 0.3283], ["In", 0.2481, 0.4992, 0.3302], ["Ga", 0.4986, 0.255, 0.3284], ["In", 0.7527, 0.0007, 0.3278], ["Ga", 0.5028, 0.7531, 0.3268], ["In", 0.7514, 0.5, 0.3281], ["As", 0.1151, 0.125, 0.2863], ["As", 0.385, 0.375, 0.2863], ["As", 0.1151, 0.625, 0.2863], ["As", 0.385, 0.875, 0.2863], ["As", 0.6151, 0.125, 0.2863], ["As", 0.885, 0.375, 0.2863], ["As", 0.6151, 0.625, 0.2863], ["As", 0.885, 0.875, 0.2863], ["Ga", 0.0, 0.0, 0.2454], ["In", 0.25, 0.25, 0.2454], ["Ga", 0.0, 0.5, 0.2454], ["In", 0.25, 0.75, 0.2454], ["Ga", 0.5, 0.0, 0.2454], ["In", 0.75, 0.25, 0.2454], ["Ga", 0.5, 0.5, 0.2454], ["In", 0.75, 0.75, 0.2454], ["As", 0.1151, 0.375, 0.2045], ["As", 0.385, 0.125, 0.2045], ["As", 0.1151, 0.875, 0.2045], ["As", 0.385, 0.625, 0.2045], ["As", 0.6151, 0.375, 0.2045], ["As", 0.885, 0.125, 0.2045], ["As", 0.6151, 0.875, 0.2045], ["As", 0.885, 0.625, 0.2045], ["Ga", 0.0, 0.25, 0.1636], ["In", 0.25, 0.0, 0.1636], ["Ga", 0.0, 0.75, 0.1636], ["In", 0.25, 0.5, 0.1636], ["Ga", 0.5, 0.25, 0.1636], ["In", 0.75, 0.0, 0.1636], ["Ga", 0.5, 0.75, 0.1636], ["In", 0.75, 0.5, 0.1636], ["As", 0.1151, 0.125, 0.1227], ["As", 0.385, 0.375, 0.1227], ["As", 0.1151, 0.625, 0.1227], ["As", 0.385, 0.875, 0.1227], ["As", 0.6151, 0.125, 0.1227], ["As", 0.885, 0.375, 0.1227], ["As", 0.6151, 0.625, 0.1227], ["As", 0.885, 0.875, 0.1227], ["Ga", 0.9991, 0.0028, 0.0813], ["In", 0.2528, 0.2438, 0.0776], ["Ga", 0.006, 0.497, 0.0818], ["In", 0.2496, 0.7464, 0.0805], ["Ga", 0.4995, 0.0003, 0.0793], ["In", 0.741, 0.2581, 0.0818], ["Ga", 0.4999, 0.4975, 0.0813], ["In", 0.7445, 0.7592, 0.0822], ["As", 0.1219, 0.382, 0.0342], ["As", 0.3863, 0.1131, 0.0329], ["As", 0.1149, 0.8739, 0.0378], ["As", 0.3888, 0.6195, 0.0391], ["As", 0.6007, 0.3709, 0.0382], ["As", 0.8827, 0.1375, 0.0427], ["As", 0.6246, 0.8876, 0.0372], ["As", 0.8838, 0.627, 0.046], ["Ga", 0.9537, 0.2899, 0.001], ["In", 0.2877, 0.9335, 0.994], ["Ga", 0.9956, 0.7415, 0.0027], ["In", 0.303, 0.4674, 0.9921], ["Ga", 0.508, 0.2453, 0.9834], ["In", 0.7331, 0.0551, 0.9971], ["Ga", 0.5154, 0.7424, 0.0007], ["In", 0.7457, 0.5071, 0.0063], ["O", 0.5843, 0.2243, 0.6818], ["La", 0.1614, 0.0749, 0.7424], ["O", 0.886, 0.6596, 0.4946], ["La", 0.5093, 0.5492, 0.7672], ["La", 0.1692, 0.2109, 0.6299], ["O", 0.6336, 0.6237, 0.8119], ["O", 0.4178, 0.2228, 0.5237], ["O", 0.9534, 0.6964, 0.5775], ["N", 0.5476, 0.9545, 0.7189], ["N", 0.6316, 0.1638, 0.962], ["La", 0.3174, 0.3752, 0.8952], ["La", 0.2535, 0.5144, 0.4562], ["O", 0.8886, 0.1577, 0.8801], ["O", 0.0564, 0.5362, 0.4471], ["La", 0.2424, 0.8946, 0.6543], ["La", 0.3654, 0.0503, 0.5706], ["La", 0.2494, 0.6781, 0.7307], ["N", 0.9496, 0.2093, 0.6178], ["La", 0.2321, 0.3019, 0.5337], ["N", 0.1825, 0.231, 0.8984], ["O", 0.1749, 0.8721, 0.7223], ["O", 0.3728, 0.9124, 0.5231], ["O", 0.6244, 0.6418, 0.9776], ["O", 0.4349, 0.4422, 0.4432], ["La", 0.0195, 0.6471, 0.6385], ["La", 0.719, 0.7532, 0.7718], ["La", 0.5832, 0.2305, 0.7473], ["N", 0.4268, 0.7449, 0.7521], ["O", 0.7946, 0.3431, 0.7177], ["O", 0.847, 0.5286, 0.6427], ["La", 0.9896, 0.8023, 0.7375], ["La", 0.9397, 0.3953, 0.592], ["La", 0.7927, 0.7663, 0.5454], ["O", 0.6225, 0.8908, 0.8083], ["La", 0.7574, 0.2599, 0.6572], ["La", 0.5165, 0.7648, 0.6932], ["O", 0.1987, 0.4313, 0.8429], ["La", 0.7989, 0.2776, 0.9248], ["O", 0.3271, 0.2426, 0.5939], ["O", 0.1926, 0.0991, 0.529], ["O", 0.3931, 0.2297, 0.8498], ["La", 0.2946, 0.0624, 0.8729], ["La", 0.5583, 0.7658, 0.8594], ["O", 0.667, 0.8698, 0.4992], ["La", 0.7643, 0.0034, 0.4657], ["O", 0.8277, 0.9694, 0.956], ["O", 0.3255, 0.6937, 0.6679], ["La", 0.9922, 0.257, 0.4773], ["N", 0.4343, 0.9637, 0.6326], ["O", 0.89, 0.8861, 0.7942], ["O", 0.997, 0.2058, 0.9591], ["N", 0.8568, 0.369, 0.4411], ["O", 0.8669, 0.6206, 0.7679], ["O", 0.2975, 0.5052, 0.7677], ["O", 0.925, 0.896, 0.8796], ["La", 0.7497, 0.0021, 0.7239], ["O", 0.4849, 0.4905, 0.597], ["La", 0.2216, 0.1877, 0.9608], ["N", 0.1166, 0.4868, 0.6077], ["La", 0.2945, 0.7225, 0.9218], ["La", 0.63, 0.9508, 0.6182], ["O", 0.3857, 0.1074, 0.9301], ["La", 0.0362, 0.5193, 0.7726], ["N", 0.8625, 0.4009, 0.975], ["La", 0.8961, 0.2393, 0.7635], ["O", 0.6203, 0.1104, 0.5793], ["O", 0.763, 0.0504, 0.6584], ["N", 0.3798, 0.1408, 0.7543], ["La", 0.2152, 0.9669, 0.4849], ["O", 0.6187, 0.3553, 0.5076], ["La", 0.4295, 0.0981, 0.6832], ["N", 0.9771, 0.7044, 0.9547], ["O", 0.031, 0.6216, 0.7088], ["N", 0.2153, 0.0997, 0.6798], ["O", 0.179, 0.996, 0.9486], ["O", 0.9148, 0.909, 0.4361], ["La", 0.7773, 0.5136, 0.8462], ["O", 0.8586, 0.1354, 0.5022], ["La", 0.4481, 0.9417, 0.7737], ["O", 0.2177, 0.523, 0.9423], ["O", 0.6661, 0.7638, 0.5998], ["La", 0.0137, 0.5119, 0.9422], ["La", 0.6656, 0.5661, 0.6062], ["La", 0.0352, 0.2972, 0.8542], ["La", 0.0846, 0.6024, 0.5397], ["La", 0.5858, 0.2528, 0.8392], ["N", 0.6183, 0.6209, 0.4435], ["N", 0.1175, 0.688, 0.7893], ["O", 0.9172, 0.4034, 0.8095], ["N", 0.7215, 0.1534, 0.7899], ["O", 0.1847, 0.0174, 0.6045], ["N", 0.0997, 0.0964, 0.4409], ["La", 0.0644, 0.887, 0.5733], ["La", 0.5758, 0.5347, 0.9231], ["O", 0.0427, 0.8487, 0.6444], ["N", 0.4149, 0.8278, 0.9692], ["N", 0.4212, 0.6091, 0.8875], ["N", 0.6279, 0.6139, 0.7184], ["O", 0.6666, 0.3824, 0.8827], ["La", 0.808, 0.7904, 0.9238], ["La", 0.4947, 0.2685, 0.4687], ["O", 0.7225, 0.3462, 0.5992], ["O", 0.1989, 0.9833, 0.8208], ["O", 0.1829, 0.7288, 0.8702], ["O", 0.0796, 0.8267, 0.5109], ["La", 0.5234, 0.9802, 0.9342], ["La", 0.7414, 0.5061, 0.4871], ["La", 0.3043, 0.5785, 0.6098], ["O", 0.8653, 0.9523, 0.5748], ["O", 0.0156, 0.37, 0.531], ["La", 0.4879, 0.8087, 0.4871], ["O", 0.2243, 0.3085, 0.4664], ["N", 0.6207, 0.121, 0.4369], ["O", 0.6675, 0.9087, 0.8896], ["La", 0.7842, 0.9918, 0.8387], ["O", 0.1027, 0.2464, 0.7822], ["O", 0.4126, 0.8948, 0.8854], ["La", 0.2698, 0.6091, 0.8292], ["La", 0.8167, 0.1339, 0.5656], ["La", 0.3085, 0.3032, 0.7911], ["O", 0.2323, 0.7237, 0.4557], ["La", 0.9876, 0.0312, 0.926], ["La", 0.0696, 0.8431, 0.8331], ["La", 0.9618, 0.0313, 0.657], ["O", 0.1895, 0.7213, 0.5875], ["O", 0.7187, 0.579, 0.5467], ["O", 0.2474, 0.505, 0.5206], ["N", 0.4078, 0.922, 0.4396], ["La", 0.8074, 0.5428, 0.7077], ["La", 0.5407, 0.3115, 0.5687], ["N", 0.3961, 0.3428, 0.9613], ["N", 0.9449, 0.0806, 0.7209], ["La", 0.0146, 0.7388, 0.4551], ["N", 0.5205, 0.3571, 0.792], ["O", 0.9245, 0.4232, 0.8918], ["O", 0.8068, 0.8211, 0.714], ["N", 0.7045, 0.6447, 0.8907]]}, "definitions": "The barrier for holes is the channel's valence edge less the insulator's, and that for electrons is the insulator's conduction edge less the channel's. By our own rule, the glass's valence edge passes over one filled level for every 20 anions, which in oxides usually puts it 0.2 to 0.7 eV under the highest, and with nitrogen can put it further. Its conduction edge passes over up to as many empty levels that are spread over fewer than ten atoms.", "run_times": ["r²SCAN and HSE06 on the channel's crystal in our DFT code (8 atoms): 279 s on 16 vCPUs (AMD EPYC).", "melt, quench and vibrations of the glass with PET-MAD, 6 runs (92 atoms): 809 to 1,671 s each on 4 vCPUs (AMD EPYC, Intel Xeon).", "r²SCAN relaxation of the glass in our DFT code, 6 runs (92 atoms): 412 to 1,314 s each on 16 vCPUs (AMD EPYC).", "levels of the glass in our DFT code, once with HSE06 and twice with dielectric-dependent PBE0, 6 runs (92 atoms): 327 to 481 s each on 16 vCPUs (AMD EPYC).", "melt and quench of the insulator on the channel with PET-MAD, 10 runs (225 atoms): 472 to 1,448 s each on 16 vCPUs (AMD EPYC, Intel Xeon).", "r²SCAN relaxation of the stack in our DFT code, 10 runs (225 atoms): 410 to 876 s each on 16 vCPUs (AMD EPYC, Intel Xeon)."]}